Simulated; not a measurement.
{"property": "adsorption energy beyond DFT", "adsorbate": "H", "adsorbate_name": "hydrogen atom", "adsorbate_formula": "H", "surface": "bare Al(111)", "series": ["Adsorption of single atoms on bare Al(111), changing the element", "Adsorption of H on the close-packed faces of bare metals, changing the metal"], "definition": "The energy of the slab with one adsorbate, less those of the relaxed clean slab and the free adsorbate, so that a negative one means binding. It has no zero-point, thermal or spin–orbit term.", "slab": "The slab was cut from the bulk crystal, with 4 atomic layers. The lowest 2 are held at the bulk's places. Its cell has 64 Al, and one adsorbate on one side, which is 0.91 per nm².", "structures": "A value beyond DFT is from single points on r²SCAN+rVV10's lattice and structures, and not at its own minimum. The structure with the adsorbate is the lowest found in which it stays whole, from poses that learned potentials proposed. It is near enough to the surface's Al for a long or partial bond.", "methods": {"RPA": "Exact exchange and the RPA's correlation on PBEsol's orbitals, with PAW, cutoffs of 570 eV for the orbitals and 200 eV for the response, and the DFT code's own corrections for that cutoff and for the mesh. It takes the whole slab, without spin, in a cell 20 Å high, with a shifted 2×2 mesh, and the free adsorbate in a box, spin-polarised, with 1 unpaired electron. The slab has Fermi–Dirac smearing of 0.1 eV.", "the functionals": "Plane-wave PAW DFT, with a dipole correction and Gaussian smearing of 0.2 eV, extrapolated to none. r²SCAN+rVV10 relaxed the slabs at a cutoff of 570 eV with a shifted 2×2 mesh, and their energies are single points with a Γ-centred 3×3 mesh. rev-vdW-DF2 and vdW-DF2 each relaxed the lowest structure and its references again, with no search of its own (so a looser form may be lower in it) and with the slab scaled to its own lattice, at 510 eV (570 for vdW-DF2). The free adsorbate is in a box, at Γ with 0.01 eV of smearing. The DFT code's cutoffs are the middle of a smooth edge, and its single points have its search for lower electronic states. The slab's runs have no spin, and that with the adsorbate was tested for a magnetic state."}, "known_errors": {"beyond DFT": "This sort of face and adsorbate is unchecked against measurements. Against 14 measured energies of H, O, I, CH₃, CO and NO on late transition metals, RPA erred by 0.12 eV (6%) on average, which met our marks; r²SCAN+rVV10 erred by 0.54 eV (27%) in the same cases. In tests of convergence alone, a finer mesh or a higher response cutoff moved the RPA by 0.01 eV (1%) on average.", "the functionals": "Against 16 measured energies of NH₃ and small organic molecules on Cu, Ag, Au and Pt, r²SCAN+rVV10 failed our check. It missed them by 0.22 eV on average (31% of their mean), always binding too strongly, and changes between like cases by 0.22 eV (42%). The other methods' errors in the energies were 11% in rev-vdW-DF2, 34% in vdW-DF2 and 55% in RPBE (4 cases). None of those adsorbates was a radical or a reactive fragment. Against the RPA on its own structures, on Cu, Ru, Mo and TiN, r²SCAN+rVV10 bound molecules more strongly by 0.42 eV on average (44%, in 38 cases), and atoms and radicals by 0.45 eV (12%, in 17). rev-vdW-DF2 did so by 21% and 13%. In 70 random cases, two searches that were at least as thorough as this one differed by over 0.05 eV in five (by up to 1.2 eV, or about 50%), and in a sixth only one of them found a minimum with the molecule whole. So a lower structure is missed in a few per cent or more. In 25 cases, 1.3 to 2 times the area moved the energy by 0.02 eV on average (1%), and 0.19 at most. On ten metallic faces two more held layers moved CO's and O's energies by 0.06 eV on average (2%), and by 0.13 at most."}, "adsorption_energy_eV": {"RPA": -2.02, "r²SCAN+rVV10": -2.15, "rev-vdW-DF2": -2.21, "vdW-DF2": -2.12}, "agreement": "All the methods agree on the sign.", "structure": {"about": "In Å, from the slab's nearest atom, with z along the outward normal.", "cell_ang": [[11.281, 0.0, 0.0], [-5.641, 9.77, 0.0], [0.0, 0.0, 24.0]], "adsorbate": ["H -1.41 -0.86 0.94"], "nearest_atoms_of_the_slab": ["Al 0.00 0.00 0.00", "Al -1.45 -2.52 0.00", "Al -2.91 0.00 0.00", "Al 1.37 -2.47 -0.01", "Al -1.46 2.41 -0.01", "Al -4.27 -2.46 -0.01", "Al -0.05 -1.65 -2.31", "Al -1.45 0.77 -2.31", "Al -2.85 -1.64 -2.31", "Al 2.79 -0.02 -0.01"]}, "run_times": ["the RPA on PBEsol's orbitals, in the DFT code, 2 runs (64 to 65 atoms): 88 to 89 s each on one H200.", "the RPA on PBEsol's orbitals, for the free adsorbate, in the DFT code (1 atoms): 11 s on one H100."]}